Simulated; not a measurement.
{"formula": "SrSnTe2", "space_group": "P4/mmm", "property": "spin–orbit splittings at the band edges", "method": {"name": "r²SCAN with spin–orbit coupling", "program": "dft", "known_error": "In our tests on 11 semiconductors with no atom heavier than tellurium, r²SCAN's split-off energies were typically 5% under the measured ones (in Carrier and Wei, arXiv:cond-mat/0403409), while its gaps are usually too narrow, and its spin splittings have had only one test against measurement (Sakano et al., arXiv:1205.3005)."}, "notes": ["The bands, and so the gap, were made self-consistent with spin–orbit coupling, with no atom moved.", "The crystal has an inversion, which with time reversal keeps every level twofold, so no band's spins are split.", "The remaining notes are on the crystal's structure and ground state.", "The ground state's two gaps alone don't show whether spin–orbit coupling has inverted the bands.", "Without spin–orbit coupling, a narrow gap in r²SCAN+rVV10 of a compound of Sb, Te, Hg or Tl can be too wide as well as too narrow.", "With spin–orbit coupling a gap in r²SCAN+rVV10 is usually too narrow, unless the bands are inverted, so it needn't be nearer the real one than the gap without."], "caution": "Some of these results are doubtful; see the notes after them.", "values": {"r²SCAN_gap_without_the_coupling_eV": 0.58, "r²SCAN_gap_with_the_coupling_eV": 0.33, "valence_top_at": "R", "conduction_bottom_at": "R", "valence_spin_splitting_meV": 0, "valence_spin_splitting_coefficient_α_eV_Å": 0, "conduction_split_off_energy_eV": 0.43, "conduction_spin_splitting_meV": 0, "conduction_spin_splitting_coefficient_α_eV_Å": 0}, "structure": {"cell": {"a": 4.605, "c": 6.525}, "sites": [["Sr", "1a", 0, 0, 0], ["Sn", "1d", 0.5, 0.5, 0.5], ["Te", "1b", 0, 0, 0.5], ["Te", "1c", 0.5, 0.5, 0]], "relaxed_in": "r²SCAN+rVV10", "starting_structure": "a calculated one from the Open Quantum Materials Database"}, "ground_state": {"method": "r²SCAN+rVV10", "program": "dft", "energy_above_hull_meV_per_atom": 32, "magnetic_order": "none"}, "notes_on_the_results": {"notes": ["In so narrow a gap the coupling may have inverted the bands, which this calculation doesn't check.", "Without the coupling, the conduction edge at R has three levels within 198 meV. With it, the second pair of levels there lies 381 meV higher than the first, and the third 528 meV higher. That fits one threefold level which the crystal field has split, with a split-off energy of 433 meV, though the levels' orbitals weren't examined.", "Without the coupling, the valence edge isn't a threefold level that lies clear of the other bands, so it gets no split-off energy."]}, "run_times": {"this_property": ["r²SCAN single point, 2 runs (4 atoms): 4 s (64 k-points) and 7 s (256 k-points) on 4 vCPUs (AMD EPYC).", "r²SCAN single point with band energies, 2 runs (4 atoms, 150 k-points): 6 s (bands at 4 k-points) and 10 s (bands at 90 k-points) on 4 vCPUs (AMD EPYC).", "r²SCAN+SOC single point with band energies (4 atoms, 96 k-points, with a search for the band edges over many further k-points): 8 s on 16 vCPUs (AMD EPYC).", "Together these used 3.9 vCPU-minutes."]}}